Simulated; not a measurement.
{"formula": "La2Ni3RuGa4", "space_group": "P-4m2", "property": "plasma frequency and Fermi velocity", "method": {"name": "r²SCAN", "program": "The DFT code and BoltzTraP2 26.3.1", "known_error": "In our tests on 28 metals, its plasma frequencies missed the measured ones by 13% in the median and were mostly too high, most of all in the magnets Fe and FeSn, at 1.7 and 2.6 times the measured."}, "notes": ["BoltzTraP2 interpolated the bands from 300 irreducible k-points. The sums over the Fermi surface are at 300 K, without spin–orbit coupling. The plasma frequency is Drude's, unscreened. All electrons are taken to have one mean free path λ, which isn't calculated. Correlations that make electrons heavier are left out."], "structure": {"cell": {"a": 4.242, "c": 9.806}, "sites": [["La", "2g", 0, 0.5, 0.2436], ["Ni", "1a", 0, 0, 0], ["Ni", "2g", 0, 0.5, 0.6237], ["Ru", "1b", 0.5, 0.5, 0], ["Ga", "1c", 0.5, 0.5, 0.5], ["Ga", "1d", 0, 0, 0.5], ["Ga", "2g", 0, 0.5, 0.8729]], "relaxed_in": "r²SCAN", "starting_structure": "a calculated one from the Alexandria database"}, "values": {"plasma_frequency_eV": 3.59, "rms_fermi_velocity_1e5_m_per_s": 3.95, "resistivity_times_mean_free_path_1e-16_ohm_m2": 16.2, "lowest_plasma_frequency_eV": 2.67, "highest_plasma_frequency_eV": 3.98, "resistivity_times_mean_free_path_along_best_axis_1e-16_ohm_m2": 13.3, "resistivity_times_mean_free_path_along_worst_axis_1e-16_ohm_m2": 28.9}, "ground_state": {"method": "r²SCAN", "program": "dft", "energy_above_hull_meV_per_atom": 1, "magnetic_order": "none"}, "notes_on_the_results": {"notes": ["The plasma frequency is 3.98 eV in the ab plane and 2.67 along c, with a root mean square of 3.59. On their own k-mesh, these sums have 0.56 states per eV and atom at the Fermi level.", "The resistivity times λ is 13.3 × 10⁻¹⁶ Ω m² in the ab plane and 28.9 along c, with a harmonic mean of 16.2."]}, "run_times": {"this_property": ["r²SCAN single point with band energies (10 atoms, 256 k-points, bands at 56 k-points): 25 s on 4 vCPUs (AMD EPYC).", "r²SCAN single point with band energies, 4 runs (10 atoms, 256 k-points): from 15 s (bands at 126 k-points) to 28 s (bands at 320 k-points) on 16 vCPUs (AMD EPYC), summing to 90 s.", "BoltzTraP2, band interpolation and Boltzmann transport, 3 runs (10 atoms): from 3 s (9 bands, 56 irreducible k-points) to 4 s (9 bands, 300 irreducible k-points) on 4 vCPUs (AMD EPYC), summing to 10 s.", "Together these used 26 vCPU-minutes."]}}